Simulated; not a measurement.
{"property": "adsorption energy beyond DFT", "adsorbate": "H2S", "adsorbate_name": "hydrogen sulfide", "adsorbate_formula": "H2S", "surface": "bare θ-TaN(0001), ending in Ta", "series": ["Adsorption of the hydrides of Si, P, S and Cl on bare θ-TaN(0001), ending in Ta, changing the element", "Adsorption of H2S and the thiols, RSH, on bare θ-TaN(0001), ending in Ta, changing the group R", "Adsorption of H2S on the bare close-packed faces of TiN, TaN and WC, changing the compound"], "definition": "The energy of the slab with one adsorbate, less those of the relaxed clean slab and the free adsorbate, so that a negative one means binding. It has no zero-point, thermal or spin–orbit term.", "slab": "The slab was cut from the bulk crystal, with 7 atomic layers, and Ta outermost on both sides. The lowest 3 are held at the bulk's places. Its cell has 48 Ta and 36 N, and one adsorbate on one side, which is 1.12 per nm².", "structures": "A value beyond DFT is from single points on r²SCAN+rVV10's lattice and structures, and not at its own minimum. The structure with the adsorbate is the lowest found in which it stays whole, from poses that learned potentials proposed. Its S is bonded to 2 Ta of the surface.", "methods": {"RPA": "Exact exchange and the RPA's correlation on PBEsol's orbitals, with PAW, cutoffs of 570 eV for the orbitals and 200 eV for the response, and the DFT code's own corrections for that cutoff and for the mesh. It takes the whole slab, without spin, in a cell 24 Å high, with a shifted 2×2 mesh, and the free adsorbate in a box. The slab has Fermi–Dirac smearing of 0.1 eV.", "the functionals": "Plane-wave PAW DFT, with a dipole correction and Gaussian smearing of 0.2 eV, extrapolated to none. r²SCAN+rVV10 relaxed the slabs at a cutoff of 570 eV with a shifted 2×2 mesh, and their energies are single points with a shifted 3×3 mesh. rev-vdW-DF2, vdW-DF2 and RPBE each relaxed the lowest structure and its references again, with no search of its own (so a looser form may be lower in it) and with the slab scaled to its own lattice, at 510 eV (570 for vdW-DF2). The free adsorbate is in a box, at Γ with 0.01 eV of smearing. The DFT code's cutoffs are the middle of a smooth edge, and its single points have its search for lower electronic states. The slab's runs have no spin."}, "known_errors": {"beyond DFT": "This sort of face and adsorbate is unchecked against measurements. In tests of convergence alone, a finer mesh or a higher response cutoff moved the RPA by 0.01 eV (1%) on average.", "the functionals": "Against 5 measured energies of small molecules on RuO₂, IrO₂ and TiN, r²SCAN+rVV10 failed our check. It missed them by 0.47 eV on average (41% of their mean), mostly binding too strongly. The other methods' errors in the energies were 31% in rev-vdW-DF2, 17% in vdW-DF2 and 36% in RPBE. None of those adsorbates had S. Against the RPA on its own structures, on Cu, Ru, Mo and TiN, r²SCAN+rVV10 bound molecules more strongly by 0.42 eV on average (44%, in 38 cases), and atoms and radicals by 0.45 eV (12%, in 17). rev-vdW-DF2 did so by 21% and 13%. In 70 random cases, two searches that were at least as thorough as this one differed by over 0.05 eV in five (by up to 1.2 eV, or about 50%), and in a sixth only one of them found a minimum with the molecule whole. So a lower structure is missed in a few per cent or more. In 25 cases, 1.3 to 2 times the area moved the energy by 0.02 eV on average (1%), and 0.19 at most. On ten metallic faces two more held layers moved CO's and O's energies by 0.06 eV on average (2%), and by 0.13 at most."}, "notes": ["θ-TaN has the structure of WC, and isn't the usual hexagonal phase, ε. Barrier films are mostly cubic or amorphous.", "The energies here count from a higher, metastable form.", "In r²SCAN+rVV10 the search also met a lower product of a reaction, so the whole adsorbate is at best metastable."], "adsorption_energy_eV": {"RPA": -1.4, "r²SCAN+rVV10": -1.82, "rev-vdW-DF2": -1.57, "vdW-DF2": -0.95, "RPBE": -1.03}, "agreement": "All the methods agree on the sign.", "structure": {"about": "In Å, from the slab's nearest atom, with z along the outward normal.", "cell_ang": [[10.15, 0.0, 0.0], [-5.075, 8.79, 0.0], [0.0, 0.0, 26.0]], "adsorbate": ["S -1.24 0.83 1.96", "H -0.74 1.70 2.90", "H -1.72 0.00 2.93"], "nearest_atoms_of_the_slab": ["Ta 0.00 0.00 0.00", "Ta -2.59 1.49 0.00", "Ta -0.02 2.95 -0.04", "Ta -2.59 -1.50 -0.03", "N -1.72 0.01 -1.48", "N 0.82 1.48 -1.49", "N -1.72 2.94 -1.49", "Ta 2.53 1.48 -0.03", "Ta -2.57 4.43 -0.03", "Ta -0.03 -2.92 -0.03"]}, "run_times": ["the RPA on PBEsol's orbitals, in the DFT code, 2 runs (84 to 87 atoms): 166 to 174 s each on one H100.", "the RPA on PBEsol's orbitals, in the DFT code (3 atoms): 19 s on one H200."]}